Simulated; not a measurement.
{"formula": "CdSO4·H2O", "space_group": "P2_1/c", "property": "point defect", "of": {"defect": "Ag on Cd's site"}, "method": {"name": "r²SCAN supercell at one k-point, searched from several starting structures in PBEsol, relaxed in VASP, given its energies by single points in our DFT code, corrected for its size, and set against HSE06's band edges", "program": "VASP 6.6.1 for the supercells' structures, with our DFT code for their energies, our DFT code for the band edges and the permittivity, and pydefect 0.10.1 for the correction", "known_error": "Twenty-four acceptors' levels were 0.26 eV from measured ones on average, and mostly too deep; formation energies were 0.5 eV off for Schottky and Frenkel pairs, nearly all in halides, and a like calculation of neutral oxygen vacancies was 0.8 eV off. All those tests but the oxygen vacancies' had VASP's energies for the supercells, and not our DFT code's. The cells weren't relaxed again in our DFT code, which would usually change the energies only slightly. A capture's relaxation and emission peak are more sensitive to that."}, "notes": ["Charges from +3 to −3 were calculated, in a supercell of 108 atoms whose images lie 10.6 Å apart. There, at one mean-value k-point, away from Γ, VASP relaxed 22 defect structures with PBEsol, and then, with r²SCAN, the best at each charge that the defect held. A relaxation stops, often at its first step in the second functional, once it is predicted to gain under 4 meV more in the first or 8 meV in the second, and that gain is counted. One that runs out of steps may have up to 50 meV left. The size correction (after Kumagai and Oba) uses a static permittivity of 6.5 to 7.8 by axis.", "The remaining notes are on the crystal's structure and ground state.", "The gap in r²SCAN is typically 20 to 30% too narrow, by our tests."], "caution": "Some of these results are doubtful; see the notes after them.", "values": {"host_band_gap_eV": 5.62, "stable_charges": [1, 0, -1], "transition_levels": [{"charges": "+1/0", "above_valence_band_eV": 0.85, "below_conduction_band_eV": 4.77}, {"charges": "0/-1", "above_valence_band_eV": 2.33, "below_conduction_band_eV": 3.29}], "formation_energy_with_fermi_level_at_valence_band_top_eV": {"+1": -0.15, "0": 0.7, "-1": 3.04}, "formation_energy_with_fermi_level_in_mid_gap_eV": 0.22, "growth_for_these_energies": {"favours_the_defect": "most", "chemical_potentials_from_elements_at_0_K_eV": {"Ag": -0.31, "Cd": -2.91}, "in_equilibrium_with": ["O₂ gas at 1000 K and 1 bar", "solid Ag₂SO₄ from the Materials Project", "solid (H₃O)HSO₄ from the Materials Project"]}, "unpaired_electrons": {"+1": null, "0": 1, "-1": 0}, "capture_of_a_carrier": {"charge_before": 0, "captures": "electron", "zero_phonon_line_eV": 3.29, "relaxation_energy_eV": 1.23, "mean_phonon_energy_meV": 88, "huang_rhys_factor": null, "classical_barrier_to_nonradiative_capture_eV": 0.86, "emission_peak_if_radiative_eV": 2.06, "emission_width_at_300_K_eV": 0.8}}, "structure": {"cell": {"a": 7.646, "b": 7.438, "c": 8.168, "beta": 122.5}, "sites": [["Cd", "4e", 0.2162, 0.2389, 0.4547], ["H", "4e", 0.2071, 0.5199, 0.6908], ["H", "4e", 0.4267, 0.0696, 0.3003], ["S", "4e", 0.2562, 0.6185, 0.2425], ["O", "4e", 0.1135, 0.7356, 0.6148], ["O", "4e", 0.1328, -0.0001, 0.7885], ["O", "4e", 0.2771, 0.098, 0.235], ["O", "4e", 0.3302, 0.5142, 0.1349], ["O", "4e", 0.4351, 0.6979, 0.4161]], "relaxed_in": "r²SCAN", "starting_structure": "a calculated one from the Materials Project"}, "ground_state": {"method": "r²SCAN", "program": "our DFT code", "energy_above_hull_meV_per_atom": 0, "magnetic_order": "none"}, "notes_on_the_results": {"notes": ["Aligned by the mean electrostatic potential, HSE06's valence-band top lies 0.81 eV below r²SCAN's, and its conduction-band bottom 0.42 eV above r²SCAN's, whose gap is 4.39 eV with the supercell's settings. Unless it is said below, a deep level stays put while those edges move, so its depth changes by that edge's shift.", "The formation energies and levels are from single points in our DFT code with r²SCAN, at the same k-point, on the structures that VASP relaxed: the perfect cell's and the defect's at charges of +1, 0 and −1. The elements' energies are our DFT code's too, as the chemical potentials are. The structures, the spins, the orbitals that decide which states count and the relaxation that follows a capture are VASP's. So are r²SCAN's own gap and band edges above, and the energy by which the perfect crystal traps a carrier, which therefore compares only roughly with the energies here. Any other structure's energy is VASP's, plus the two codes' difference at the nearest of those charges.", "At a charge of −1, it has 7 O at 2.43 to 2.88 Å and 3 H at 2.85 to 2.94 Å, where Cd had 7 O at 2.26 to 2.92 Å and 3 H at 2.78 to 2.86 Å. At a charge of 0, with one unpaired electron and 54% of the atoms' spin on one Ag, it has 6 O at 2.14 to 2.50 Å, where Cd had 6 O at 2.26 to 2.41 Å. At a charge of +1, with two unpaired electrons and 37% of the atoms' spin on one Ag, it has 6 O at 2.18 to 2.27 Å and 1 H at 2.59 Å, where Cd had 6 O at 2.26 to 2.41 Å and 1 H at 2.78 Å.", "At a charge of 0 the defect can capture an electron from the conduction-band bottom, which frees 3.29 eV. The atoms then move, by 4.0 amu^½ Å in mass-weighted distance, and give 1.23 eV to phonons, so the emission peaks at 2.06 eV. Of that relaxation, 0.43 eV is the correction for the cell's size, mostly for the ions' polarisation beyond it. The motion and its forces are only those within the cell. By the forces that set off that motion, the phonons' mean energy is 88 meV, and so the Huang–Rhys factor is 14. That makes the band 0.78 eV wide at half its height in the cold, and 0.80 eV at 300 K. The two states' parabolas cross 0.86 eV up, which is the classical barrier to capture without light. Any error in HSE06's gap passes into these energies. Stiff modes rule the phonons' mean energy, and far softer ones the atoms' motion, so that Huang–Rhys factor can't be trusted. This isn't the light of a transition within Ag's own d or f shells, which wasn't calculated. The electron is taken from its band's edge, though by this method it first traps itself in this crystal, by 0.25 eV, which would lower the zero-phonon line by as much. In our tests in GaN, this method's emission peaks were 0.15 to 0.9 eV too low.", "Where Ag has a partly filled d or f shell, its levels are less sure, since r²SCAN misplaces such a shell. The spin isn't settled, since with no unpaired electrons the charge of +1 lies only about 0.02 eV higher than with two.", "H₂ and O₂ are taken as no richer than at 1000 K and 1 bar, and all else is at 0 K. With the Fermi level less than 0.15 eV above the valence-band top, or less than 2.59 eV below the conduction-band bottom, its energy is below zero, so it would form until it had pushed the Fermi level back.", "By this method, the last hole at a charge of +1 is bound hardly more deeply, if at all, than one that traps itself in the perfect crystal, which gains 0.85 eV with its self-interaction avoided. So it may belong or pass to the host, and that charge may not be stable. Each charge's spin was chosen at a k-point that splits degenerate levels, and in PBEsol unless another came close there, so a higher one may be the true one. Only the nearest neighbours are listed, so longer bonds may be left out. HSE06 often makes so wide a gap too narrow, by a few tenths of an eV or, in the widest, by over 2 eV, so levels may lie further from one edge or both than is given, and one just inside the true gap may be missed. The edges' error also passes into the formation energies of charged states, and of those with a shallow or localised carrier."]}, "run_times": {"this_property": ["Our DFT code, r²SCAN single point (36 atoms, 3×3×3 k-mesh): 8 s on 4 vCPUs (AMD EPYC).", "Our DFT code, HSE06 single point (36 atoms, 20 k-points): 95 s on 16 vCPUs (AMD EPYC).", "Our DFT code, r²SCAN single point with band energies (36 atoms, 48 k-points, bands at 4 k-points): 8 s on 16 vCPUs (AMD EPYC).", "Our DFT code, r²SCAN DFPT Γ-point phonons, permittivity and Born charges with their ground state (36 atoms, 3×3×3 k-mesh, further k-points of its own for the field's response): 82 s on 16 vCPUs (AMD EPYC).", "pydefect, finite-size charge corrections, 25 runs: 2 to 4 s each on 4 vCPUs (Intel Xeon), summing to 53 s.", "Our DFT code, r²SCAN single point, 4 runs (108 atoms, 1 k-point): from 20 s to 63 s (spin-polarised) on 4 vCPUs (Intel Xeon), summing to 2.9 min.", "Its runs, timed or not, include those on the perfect crystal, and any on an element, but not those behind its hull of competing phases."]}}